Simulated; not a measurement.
{"formula": "Sn4As3", "space_group": "R-3m", "property": "plasma frequency and Fermi velocity", "method": {"name": "r²SCAN+rVV10", "program": "The DFT code and BoltzTraP2 26.3.1", "known_error": "In our tests on 28 metals, its plasma frequencies missed the measured ones by 13% in the median and were mostly too high, most of all in the magnets Fe and FeSn, at 1.7 and 2.6 times the measured."}, "notes": ["BoltzTraP2 interpolated the bands from 2475 irreducible k-points. The sums over the Fermi surface are at 300 K, without spin–orbit coupling. The plasma frequency is Drude's, unscreened. All electrons are taken to have one mean free path λ, which isn't calculated. Correlations that make electrons heavier are left out."], "values": {"plasma_frequency_eV": 5.08, "rms_fermi_velocity_1e5_m_per_s": 9.39, "resistivity_times_mean_free_path_1e-16_ohm_m2": 19.0, "lowest_plasma_frequency_eV": 3.86, "highest_plasma_frequency_eV": 5.59, "resistivity_times_mean_free_path_along_best_axis_1e-16_ohm_m2": 16.1, "resistivity_times_mean_free_path_along_worst_axis_1e-16_ohm_m2": 29.6}, "structure": {"cell": {"a": 4.092, "c": 36.105}, "sites": [["Sn", "6c", 0, 0, 0.1357], ["Sn", "6c", 0, 0, 0.289], ["As", "3a", 0, 0, 0], ["As", "6c", 0, 0, 0.4297]], "relaxed_in": "r²SCAN+rVV10", "starting_structure": "a calculated one from the Materials Project"}, "ground_state": {"method": "r²SCAN+rVV10", "program": "dft", "energy_above_hull_meV_per_atom": 0, "magnetic_order": "none"}, "notes_on_the_results": {"notes": ["The plasma frequency is 5.59 eV in the ab plane and 3.86 along c, with a root mean square of 5.08.", "The resistivity times λ is 16.1 × 10⁻¹⁶ Ω m² in the ab plane and 29.6 along c, with a harmonic mean of 19.0."]}, "run_times": {"this_property": ["r²SCAN+rVV10 single point with band energies (7 atoms, 338 k-points, bands at 49 k-points): 24 s on 4 vCPUs (Intel Xeon).", "r²SCAN+rVV10 single point with band energies, 8 runs (7 atoms, 338 k-points): from 6 s (bands at 140 k-points) to 98 s (bands at 2,475 k-points) on 16 vCPUs, summing to 3.5 min.", "BoltzTraP2, band interpolation and Boltzmann transport, 5 runs (7 atoms, 4 bands): from 9 s (49 irreducible k-points) to 39 s (2,475 irreducible k-points) on 4 vCPUs (Intel Xeon), summing to 81 s.", "Together these used 62 vCPU-minutes."]}}